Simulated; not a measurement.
{"formula": "BaRu2P2", "space_group": "I4/mmm", "property": "surface energy and work function", "of": {"face": "(0 0 1)", "termination": "half a plane of Ba, with P at 1.93 Å beneath it as cut"}, "method": {"name": "r²SCAN on a slab", "program": "dft", "known_error": "In our r²SCAN tests, work functions were 0.2 eV too low on average and up to 0.7 (37 faces of 16 crystals), and five elements' mean surface energies within 21% of measurement; compounds' are untested."}, "notes": ["Those differ slightly, which adds to the error of any difference between the runs, and can by itself fail a check.", "The surface stress is rough: in our test on one face of a metal, it went from 0.8 to 1.9 N/m with the mesh and the thickness.", "The cut leaves half of one plane on each side, and a face that ends in a whole plane can have very different values.", "The cut breaks 24.6 Ba–P (3.44 Å) bonds per nm², for the two new faces together.", "The slab is bare and stoichiometric. A learned potential (PET-OMat) chose its cut and starting positions, from which r²SCAN relaxed it. A reconstruction may have been missed, and no other thickness was tried."], "values": {"surface_energy_J_per_m2": 0.78, "work_function_eV": 1.5, "tensile_surface_stress_averaged_over_directions_N_per_m": 0.7, "outer_atoms_move_out_from_slab_middle_A": {"Ba": -0.35}}, "structure": {"cell": {"a": 4.035, "c": 12.237}, "sites": [["Ba", "2a", 0, 0, 0], ["Ru", "4d", 0, 0.5, 0.25], ["P", "4e", 0, 0, 0.3423]], "relaxed_in": "r²SCAN", "starting_structure": "a calculated one from the Materials Project", "slab": {"atoms": 30, "thickness_A": 18.4, "surface_cell": {"a": 5.71, "b": 5.71, "gamma": 90.0}}}, "ground_state": {"method": "r²SCAN", "program": "dft", "energy_above_hull_meV_per_atom": 0, "magnetic_order": "none"}, "run_times": {"this_property": ["The learned potential PET-OMat, first guess at the structure, which DFT may not use (5 atoms): 10 s on 4 vCPUs (AMD EPYC).", "The learned potential PET-OMat, screening and relaxations of candidate slabs, 3 runs (at most 112 atoms): from 36 s (1 face) to 82 s (12 faces) on 16 vCPUs (AMD EPYC), summing to 2.6 min.", "r²SCAN relaxation in a fixed cell, 4 runs (cell with vacuum): from 26 s (20 atoms, 81 k-points, 4 steps) to 45 s (25 atoms, 45 k-points, 5 steps) on 16 vCPUs (AMD EPYC), summing to 2.5 min.", "r²SCAN single point (30 atoms, 100 k-points, cell with vacuum): 70 s on 16 vCPUs (AMD EPYC).", "r²SCAN single point, 5 runs: from 20 s (10 atoms, 1,100 k-points) to 53 s (25 atoms, 98 k-points, cell with vacuum) on 16 vCPUs (AMD EPYC), summing to 3.2 min.", "r²SCAN single point, 2 runs (5 atoms): 55 s (2,254 k-points) and 62 s (1,904 k-points) on 4 vCPUs (AMD EPYC).", "Together these used 2.7 vCPU-hours.", "These runs were for 4 cuts of its faces together."]}}